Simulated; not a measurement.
{"formula": "Sc4Pd2AgZn", "space_group": "R-3m", "property": "electric field gradients and quadrupole couplings", "method": {"name": "r²SCAN", "program": "our DFT code", "known_error": "In our tests on 74 crystals, 83 quadrupole couplings of various elements lay typically 10% from the measured ones, and within 25% four times in five, though small ones can be far off."}, "notes": ["The gradients are for atoms at rest. Vzz is the tensor's principal value of largest size. A coupling is the size of eQVzz/h, for the isotope's tabulated quadrupole moment Q (Stone, IAEA, INDC(NDS)-0833, 2021). A site's number counts its element's sites in the structure's order.", "The gradient at Pd is what is left of large parts that cancel. In our repeats of gradients over 0.3 × 10²¹ V/m² that passed our other checks, our DFT code's and VASP's sizes differed by over a quarter at 3 of 36 sites of Pd and 12 of 55 of Pt."], "caution": "Some of these results are doubtful; see the notes after them.", "structure": {"cell": {"a": 4.71, "c": 23.123}, "sites": [["Sc", "6c", 0, 0, 0.1261], ["Sc", "6c", 0, 0, 0.3764], ["Pd", "6c", 0, 0, 0.2482], ["Ag", "3a", 0, 0, 0], ["Zn", "3b", 0, 0, 0.5]], "relaxed_in": "r²SCAN", "starting_structure": "a calculated one from the Alexandria database"}, "values": {"sites": {"Sc1": {"Vzz_1e21_V_per_m2": -0.07, "asymmetry": 0.0, "Vzz_axis": "along c (along its bonds to Ag and Pd)", "isotope": "45Sc", "quadrupole_coupling_size_MHz": 0.398, "highest_NQR_line_MHz": 0.085}, "Sc2": {"Vzz_1e21_V_per_m2": 0.07, "asymmetry": 0.0, "Vzz_axis": "along c (along its bonds to Pd and Zn)", "isotope": "45Sc", "quadrupole_coupling_size_MHz": 0.373, "highest_NQR_line_MHz": 0.08}, "Pd": {"Vzz_1e21_V_per_m2": 0.13, "asymmetry": 0.0, "isotope": "105Pd", "quadrupole_coupling_size_MHz": 2.11, "highest_NQR_line_MHz": 0.633}, "Ag": {"Vzz_1e21_V_per_m2": -0.69, "asymmetry": 0.0}, "Zn": {"Vzz_1e21_V_per_m2": 0.0}}}, "ground_state": {"method": "r²SCAN", "program": "our DFT code", "energy_above_hull_meV_per_atom": 15, "magnetic_order": "none"}, "notes_on_the_results": {"notes": ["At Zn, Vzz is under 0.005 in size, and is counted as zero.", "At Pd and Ag, a coarser mesh of k-points may change the gradient by up to a quarter, or by 0.04 × 10²¹ V/m² where it is small."]}, "run_times": {"this_property": ["Our DFT code, r²SCAN single point with electric field gradients, 2 runs (8 atoms): 10 s (1,372 k-points) and 16 s (2,916 k-points) on 16 vCPUs (AMD EPYC)."]}}